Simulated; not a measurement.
{"formula": "Cs2CdPdCl6", "space_group": "I4/mmm", "property": "orbital make-up of the electronic states", "method": {"name": "r²SCAN+rVV10, with Löwdin's projections of the states", "program": "our DFT code", "known_error": "In our tests on 61 crystals, our DFT code and VASP agreed within 0.05 eV on a centre and 1 point on a share nine times in ten, but another choice of orbitals often changes a share by 10 to 60% of itself, and typically moves a centre by 0.1 eV, or by 0.3 for an early metal's d and 0.7 for a metal's p."}, "notes": ["Our DFT code projects the states on free atoms' orbitals, made orthogonal by Löwdin's method, and our own script averages over energy, so counts and shares are approximate.", "A shell's centre is the mean energy of the middle 80% of its filled states, over all its element's atoms, and its marks are the means around their 10% and 90% points. Its count includes its share of the bonds, so a formally empty shell has one too.", "In our tests against measurement (in arXiv:1505.05245 and arXiv:2007.11150), r²SCAN put the d states of Zn and Cd 1.6 to 3.2 eV too high.", "Energies are from the valence-band top, and states are counted down to −12 eV, or −17 for Cs 5p, Cd 4d and Cl 3p. A shell may have gaps between its marks, so its centre is a mean and needn't be a level. Weight in a distant band can pull a mark far out, and the centre too.", "The shares of the highest filled and the lowest empty state are means over any states that are degenerate with them. Those within 0.3 eV can differ, since a flatter band nearby can outweigh that state.", "The rest of the states lies in shells that aren't named, such as most elements' outer s, or in no orbital, as between the atoms. Most metals' empty p shells aren't projected on, so their neighbours' counts and shares take in part of that weight.", "The empty d shell of Cs isn't projected on, so the other atoms' shares take in part of that weight.", "These states are calculated without spin–orbit coupling, which would split Cs 5p."], "caution": "The crystal's structure or ground state is in some doubt; see the notes after the results.", "values": {"filled_shells": {"Cs 5p": {"electrons_per_atom": 6.0, "centre_eV": -7.16, "lower_mark_eV": -7.3, "upper_mark_eV": -6.9}, "Cd 4d": {"electrons_per_atom": 10.0, "centre_eV": -8.18, "lower_mark_eV": -8.3, "upper_mark_eV": -7.6}, "Pd 4d": {"electrons_per_atom": 8.8, "centre_eV": -1.97, "lower_mark_eV": -4.7, "upper_mark_eV": -0.5}, "Cl 3p": {"electrons_per_atom": 5.6, "centre_eV": -2.73, "lower_mark_eV": -4.8, "upper_mark_eV": -1.4}}, "shares_within_0.3_eV_of_the_valence_band_top_percent": {"Pd 4d": 60, "Cl 3p": 30, "Cd 4d": 1, "the rest": 9}, "shares_within_0.3_eV_of_the_conduction_band_bottom_percent": {"Cl 3p": 44, "Pd 4d": 43, "Cd 4d": 1, "the rest": 12}, "shares_of_the_highest_filled_state_percent": {"Pd 4d": 55, "Cl 3p": 32, "Cd 4d": 2, "the rest": 11}, "shares_of_the_lowest_empty_state_percent": {"Cl 3p": 42, "Pd 4d": 37, "Cd 4d": 2, "the rest": 18}}, "structure": {"cell": {"a": 7.165, "c": 10.937}, "sites": [["Cs", "4d", 0, 0.5, 0.25], ["Cd", "2a", 0, 0, 0], ["Pd", "2b", 0, 0, 0.5], ["Cl", "4e", 0, 0, 0.2213], ["Cl", "8h", 0.27, 0.27, 0]], "relaxed_in": "r²SCAN+rVV10", "starting_structure": "a calculated one from the Open Quantum Materials Database"}, "ground_state": {"method": "r²SCAN+rVV10", "program": "our DFT code", "energy_above_hull_meV_per_atom": 37, "magnetic_order": "none"}, "notes_on_the_results": {"notes": ["The highest energy at which Cs 5p holds most of the states is −7.05 eV, and the next band begins 1.00 eV above that.", "The remaining notes are on the crystal's structure and ground state.", "In our tests on compounds of Rh, Ir, Pd, Pt or Au with oxygen or a halogen, so narrow a gap in r²SCAN+rVV10 was typically 45 to 65% narrower than HSE06's, which may itself be too wide."]}, "run_times": {"this_property": ["Our DFT code, r²SCAN+rVV10 single point with density of states (10 atoms, 6×6×6 k-mesh, 10×10×10 k-mesh for the density of states): 9 s on 16 vCPUs (AMD EPYC)."]}}